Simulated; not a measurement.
{"formula": "NiPt", "space_group": "P2", "property": "orbital make-up of the electronic states", "method": {"name": "r²SCAN, with Löwdin's projections of the states", "program": "our DFT code", "known_error": "In our tests on 61 crystals, our DFT code and VASP agreed within 0.05 eV on a centre and 1 point on a share nine times in ten, but another choice of orbitals often changes a share by 10 to 60% of itself, and typically moves a centre by 0.1 eV, or by 0.3 for an early metal's d and 0.7 for a metal's p."}, "notes": ["Our DFT code projects the states on free atoms' orbitals, made orthogonal by Löwdin's method, and our own script averages over energy, so counts and shares are approximate.", "A shell's centre is the mean energy of the middle 80% of its filled states, over all its element's atoms, and its marks are the means around their 10% and 90% points. Its count includes its share of the bonds, so a formally empty shell has one too.", "Energies are from the Fermi level, and states are counted down to −12 eV. A shell may have gaps between its marks, so its centre is a mean and needn't be a level. Weight in a distant band can pull a mark far out, and the centre too.", "Densities of states are of both spins, and are converged to about 5%, except beside narrow peaks and in dips. Those at the Fermi level are averaged over about 0.1 eV, so beside a steep edge they take in its tail.", "The rest of the states lies in shells that aren't named, such as most elements' outer s, or in no orbital, as between the atoms. Most metals' empty p shells aren't projected on, so their neighbours' counts and shares take in part of that weight.", "These states are calculated without spin–orbit coupling, which would split Pt 5d.", "The remaining notes are on the crystal's structure and ground state.", "r²SCAN can give a metal moments that are too large, or that the real one lacks, and can choose the wrong order."], "caution": "The crystal's structure or ground state is in some doubt; see the notes after the results.", "structure": {"cell": {"a": 4.589, "b": 7.997, "c": 4.618, "beta": 109.84}, "sites": [["Ni", "1a", 0, 0, 0], ["Ni", "1a", 0, 0.312, 0], ["Ni", "1b", 0, 0.153, 0.5], ["Ni", "1b", 0, 0.8289, 0.5], ["Ni", "1c", 0.5, 0.1555, 0], ["Ni", "1d", 0.5, 0.6605, 0.5], ["Pt", "1a", 0, 0.6657, 0], ["Pt", "1b", 0, 0.4897, 0.5], ["Pt", "1c", 0.5, 0.4845, 0], ["Pt", "1c", 0.5, 0.8325, 0], ["Pt", "1d", 0.5, 0.3136, 0.5], ["Pt", "1d", 0.5, 0.9887, 0.5]], "relaxed_in": "r²SCAN", "starting_structure": "a calculated one from the Alexandria database"}, "values": {"filled_shells": {"Ni 3d": {"electrons_per_atom": 8.7, "centre_eV": -2.17, "lower_mark_eV": -4.3, "upper_mark_eV": -0.7}, "Pt 5d": {"electrons_per_atom": 9.0, "centre_eV": -3.76, "lower_mark_eV": -6.2, "upper_mark_eV": -0.9}}, "states_at_the_fermi_level_per_eV_per_atom": 0.85, "mean_states_per_eV_per_atom_in_ranges_from_the_fermi_level": {"−1.5 to 0 eV": 1.51, "−0.3 to 0 eV": 0.93, "0 to 0.3 eV": 0.87, "0 to 1.5 eV": 0.64}, "shares_at_the_fermi_level_percent": {"Ni 3d": 52, "Pt 5d": 40, "the rest": 8}, "states_at_the_fermi_level_per_eV_per_atom_of_its_element": {"Ni 3d": 0.88, "Pt 5d": 0.68}}, "ground_state": {"method": "r²SCAN", "program": "our DFT code", "energy_above_hull_meV_per_atom": 68, "magnetic_order": "ferromagnetic"}, "notes_on_the_results": {"notes": ["Within 1.5 eV of the Fermi level the density of states, per eV and atom and averaged over about 0.1 eV, is highest (2.16) at −1.45 eV. Within 1.5 eV of the Fermi level it is lowest (0.30) at the upper end of that range.", "The remaining notes are on the crystal's structure and ground state.", "The crystal lies 68 meV per atom above another structure of this formula, one from the Materials Project in space group P4/mmm."]}, "run_times": {"this_property": ["Our DFT code, r²SCAN single point with density of states (12 atoms, 320 k-points, 2,025-point k-mesh for the density of states, spin-polarised): 11 min on 16 vCPUs (Intel Xeon)."]}}